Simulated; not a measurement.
{"formula": "CsAgMn2I8", "space_group": "R-3", "property": "relaxed structure and formation energy", "method": {"name": "r²SCAN+U+rVV10 (U = 1.7 eV on Mn)", "program": "dft", "known_error": "On oxides and halides with a U in our tests, it missed measured formation enthalpies by 0.03 eV per atom and volumes by 2% on average. Its competing phases and elements may have used any of our builds. Put on one zero, their energies agreed within 0.13 meV per atom in nine of ten, but about one magnetic run in fifty ended in another state."}, "notes": ["A learned potential took the relaxation's first steps, and DFT finished it. No distortion of lower symmetry was looked for, except any that an order of spins or orbitals brings, so the crystal may be unstable against one.", "The values with spin–orbit coupling rest on a further run, with no atom moved and the spins started along c. All the others leave it out.", "The hull is built from a list of measured and predicted phases of these elements, in the same method. Most of those were relaxed by a learned potential and then loosely by DFT, which in a few left the potential's cell as it was.", "The energies of the metals with a U, and of O₂, F₂ and Cl₂, each have a shift that is fitted to measured formation enthalpies.", "The states at the Fermi level are averaged over about 0.1 eV.", "A label such as I1 counts that element's sites, in the structure's order.", "The formation energy is relative to bcc Cs, fcc Ag, Mn's fitted energy and solid I₂.", "Our list of phases has no other structure of this formula, so none was compared.", "r²SCAN+U+rVV10 can choose the wrong magnetic order, or give one to a crystal that really has none."], "caution": "Some of these results are doubtful; see the notes after them.", "structure": {"cell": {"a": 7.189, "c": 31.008}, "sites": [["Cs", "3a", 0, 0, 0], ["Ag", "3b", 0, 0, 0.5], ["Mn", "6c", 0, 0, 0.2465], ["I", "6c", 0, 0, 0.3322], ["I", "18f", 0.0284, 0.3416, 0.5554]], "relaxed_in": "r²SCAN+U+rVV10 (U = 1.7 eV on Mn)", "before_relaxation": {"source": "a calculated one from the Alexandria database", "space_group": "R-3", "cell": {"a": 7.378, "c": 31.872}, "sites": [["Cs", "3a", 0, 0, 0], ["Ag", "3b", 0, 0, 0.5], ["Mn", "6c", 0, 0, 0.2463], ["I", "6c", 0, 0, 0.3277], ["I", "18f", 0.0036, 0.3293, 0.5562]]}}, "values": {"formation_energy_eV_per_atom": -0.681, "energy_above_hull_meV_per_atom": 106, "band_gap_eV": 0.0, "states_at_fermi_level_per_eV_per_atom": 0.55, "unenhanced_sommerfeld_coefficient_mJ_per_K2_per_mol_of_atoms": 1.3, "density_g_per_cm3": 4.9, "volume_Å3_per_atom": 38.55, "magnetic_order": "ferromagnetic", "kind_of_order_is_decided_in_this_method": true, "net_moment_μB_per_formula_unit": 8.0, "formation_energy_with_spin_orbit_eV_per_atom": -0.679, "band_gap_with_spin_orbit_eV": 0.0, "states_at_fermi_level_with_spin_orbit_per_eV_per_atom": 0.58, "dimensions_of_bonding": 3, "is_polar": false, "nearest_neighbours_Å": {"Mn–I": 2.66, "Ag–I": 2.92, "Cs–I": 4.13}, "neighbours": {"Cs": "12 I (6 at 4.13 and 6 at 4.15 Å) [CsI₁₂ cuboctahedron]", "Ag": "6 I at 2.92 Å [AgI₆ octahedron]", "Mn": "4 I (1 at 2.66 and 3 at 2.68 Å) [MnI₄ tetrahedron]", "I1": "1 Mn at 2.66 Å and 3 Cs at 4.15 Å", "I2": "1 Mn at 2.68 Å, 1 Ag at 2.92 Å (Mn–I–Ag 119°) and 1 Cs at 4.13 Å"}, "lowest_mixture_of_other_formulas": [{"formula": "MnI2", "space_group": "P-3m1", "share_of_atoms": 0.5, "formation_energy_eV_per_atom": -0.848, "structure_is_from": "the Materials Project"}, {"formula": "CsI3", "space_group": "Pnma", "share_of_atoms": 0.333, "formation_energy_eV_per_atom": -0.954, "structure_is_from": "the Materials Project"}, {"formula": "AgI", "space_group": "P6_3mc", "share_of_atoms": 0.167, "formation_energy_eV_per_atom": -0.269, "structure_is_from": "the Materials Project"}], "energy_above_that_mixture_meV_per_atom": 106}, "notes_on_the_results": {"notes": ["Through its 6 I, Ag shares corners with 6 Mn. Through its 4 I, Mn shares corners with 3 Ag. That count leaves out Cs.", "The Mn ions lie on a symmetry axis and, by a rough count from the net moment, may have their d level partly filled. Uniform strains that split it led to no clearly lower state, but no run started from a Jahn–Teller distortion that alternates from ion to ion. So r²SCAN+U+rVV10 could have missed a gap that needs such a distortion, or an order of the orbitals or charges.", "Occupations of the d shells' natural orbitals, out of 1 for each spin, with U = 1.7 eV on Mn: Mn, majority 1.00 × 2, 0.98 × 3 and minority 0.10, 0.09 × 2, 0.04 × 2.", "The electrons with a U may settle in several states, and this is the lowest that a search found in this cell.", "The crystal comes out as a metal with its U, which suits insulators: a U favours moments, and an order of charges or orbitals that would open a gap can be missed."]}, "run_times": {"relaxation_and_ground_state": ["The learned potential PET-OMat, first guess at the structure, which DFT may not use (12 atoms): 9 s on 4 vCPUs (AMD EPYC).", "r²SCAN+U+rVV10 single point, 5 runs (12 atoms, spin-polarised): from 16 s (16 k-points, light settings) to 22 s (25 k-points) on 4 vCPUs (Intel Xeon), summing to 91 s.", "r²SCAN+U+rVV10 single point, 17 runs (spin-polarised, light settings): from 7 s (12 atoms, 49 k-points) to 64 s (48 atoms, 12 k-points) on 16 vCPUs (Intel Xeon), summing to 6.5 min.", "r²SCAN+U+rVV10 search for the lowest filling of the orbitals, 2 runs (12 atoms, 2×2×2 k-mesh, spin-polarised, light settings): 56 to 67 s each on 4 vCPUs (Intel Xeon).", "r²SCAN+U+rVV10 relaxation, 4 runs (spin-polarised): from 35 s (12 atoms, 81 k-points, 6 steps) to 3.0 min (24 atoms, 98 k-points, 5 steps) on 16 vCPUs (Intel Xeon), summing to 6.3 min.", "r²SCAN+U+rVV10 single point with band energies, 3 runs (12 atoms, 196 k-points, spin-polarised): from 28 s (bands at 48 k-points) to 43 s (bands at 98 k-points) on 16 vCPUs (Intel Xeon), summing to 99 s.", "r²SCAN+U+rVV10 single point with density of states (12 atoms, 49 k-points, 392-point k-mesh for the density of states, spin-polarised): 34 s on 16 vCPUs (Intel Xeon).", "r²SCAN+U+rVV10+SOC single point with density of states (12 atoms, 49 k-points, 392-point k-mesh for the density of states): 85 s on 16 vCPUs (Intel Xeon).", "Together these used 4.6 vCPU-hours."]}}